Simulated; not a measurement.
{"formula": "NiS2", "space_group": "Pa-3", "property": "a calculation that gave no result", "of": "the elastic constants, and the bulk, shear and Young's moduli, in HSE06", "method": {"name": "small strains in HSE06, starting from the crystal as relaxed in HSE06+D3", "program": "dft", "in_general": "The crystal is relaxed in HSE06, with D3 dispersion if its ground state is in HSE06+D3 or has layers, chains or molecules, and strained slightly along each independent direction, in its magnetic order. Each cell's atoms are relaxed on a coarse k-mesh, and r²SCAN's change of stress on a fine one corrects for that, except in magnetic, correlated or nearly gapless insulators. The moduli are Hill's means at 0 K. The DFT code relaxes the crystal and each strained cell's atoms, and gives the stresses. Our own scripts combine them and fit the constants."}, "notes": ["Its times may leave out other runs that it had begun."], "structure": {"cell": {"a": 5.658}, "sites": [["Ni", "4a", 0, 0, 0], ["S", "8c", 0.3955, 0.3955, 0.3955]], "relaxed_in": "HSE06+D3", "starting_structure": "a measured one from the Crystallography Open Database"}, "notes_on_the_results": {"notes": ["The electrons did not reach self-consistency."]}, "run_times": {"this_calculation": ["HSE06+D3 relaxation in a fixed cell for the elastic constants, with its SCF unconverged, 2 runs (24 atoms, 3×3×3 k-mesh, spin-polarised): 83 s to 3.9 min each on 16 vCPUs (AMD EPYC)."]}}